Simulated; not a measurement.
{"formula": "Ba3Cu2In9", "space_group": "Immm", "property": "optical response and colour of a metal", "method": {"name": "r²SCAN", "program": "dft", "known_error": "In our tests on 21 metals, its reflectance near 633 nm missed the measured one by 4 percentage points in the median, but by 19 to 28 in copper, TiN and AuAl₂, and in an earlier test by 38 in VN."}, "notes": ["The spectrum is that of independent particles, without local fields or spin–orbit coupling. The free electrons' damping isn't calculated, but taken as 0.1 eV. The transitions between bands are smeared by 0.1 eV, and their lifetimes, which would smooth peaks and dips, are left out.", "A reflectance is a flat surface's at normal incidence, and the colour is that of its mirror reflection in daylight. They and ε are means over polarisations. The film is free-standing and has that mean ε, and the sunlight is AM1.5G. The sphere is far smaller than the wavelength, and a value for a range is a mean over photon energy.", "The lowest plasmon is taken as the first energy at which ε₁ rises through zero with an ε₂ under 2, or under 5 if that zero is sharp. The strongest peak of energy loss can lie far higher. Over 8 eV ε₁ often grazes zero, so the plasmon can be many eV wide, and another zero could have counted. Its energy hasn't been tested against measurement."], "structure": {"cell": {"a": 4.935, "b": 11.103, "c": 14.036}, "sites": [["Ba", "2a", 0, 0, 0], ["Ba", "4i", 0, 0, 0.3103], ["Cu", "4h", 0, 0.2213, 0.5], ["In", "2d", 0.5, 0, 0.5], ["In", "8l", 0, 0.2817, 0.1302], ["In", "8l", 0, 0.3618, 0.3425]], "relaxed_in": "r²SCAN", "starting_structure": "a guess, made by putting other elements into a known structure and scaling its cell"}, "values": {"unscreened_plasma_energy_of_free_electrons_eV": 3.32, "least_unscreened_plasma_energy_over_polarisations_eV": 3.0, "polarisation_of_plasmon_and_onset": "along a", "lowest_plasmon_eV": 10.59, "interband_onset_eV": null, "reflectance_percent": {"450 nm": 60, "550 nm": 62, "633 nm": 61, "650 nm": 61}, "permittivity_at_633_nm": {"ε1": -4.5, "ε2": 25}, "interband_ε2": {"0.5 eV": 75, "0.75 eV": 60, "1 eV": 39, "1.25 eV": 32, "1.5 eV": 27, "2 eV": 24, "3 eV": 12, "5 eV": 4.4}, "plasmonic_quality_−ε1/ε2_at_633_nm": 0.18, "colour_CIELAB": {"L*": 83, "a*": 0, "b*": 1, "C*": 1}, "sunlight_absorbed_by_an_opaque_piece_percent": 37, "daylight_through_a_10_nm_film_percent": 20, "width_of_hyperbolic_range_eV": 0.0, "absorption_of_a_small_sphere_in_water_um2_per_um3": {"400 to 700 nm": 15, "700 to 1350 nm": 4.6}, "mean_interband_ε2_from_800_to_2500_nm": 45}, "ground_state": {"method": "r²SCAN", "program": "dft", "energy_above_hull_meV_per_atom": 107, "magnetic_order": "none"}, "notes_on_the_results": {"notes": ["The free electrons' plasma energy is 3.32 eV (3.6 along a, 3.0 along b and 3.4 along c). The plasmon is given for light polarised along a, where the crystal conducts best. That polarisation's ε₁ first rises through zero at 1.07 eV, but with an ε₂ of 22 that is too damped to count as a plasmon. The lowest zero that is sharp, or has little loss, is the plasmon at 10.59 eV.", "For light polarised along a, the ε₂ of the transitions between bands is already over 1 at 0.3 eV, the lowest energy that is looked at, so no onset is given. A clear window, in which it stays under 1 just above the plasmon, is looked for only where the plasmon lies under 5 eV.", "At 633 nm, by axis, ε is 2.0 + 31i along a, −7.3 + 18i along b and −8.1 + 26i along c. Depending on the polarisation, it reflects 60% along a, 61% along b and 64% along c, a contrast of 4 points.", "The absorption of a small sphere of it in water has no strong, clear peak between 0.5 and 5 eV, but rises to 122 μm² per μm³ by 5 eV. The sphere's plasmon needs ε₁ near −3.5 and a small ε₂.", "From 0.31 eV to 2.01 eV, ε₁ is negative for one polarisation and positive for another. But to count as hyperbolic it has to be larger in size than ε₂ in both, and no such range is 0.05 eV wide. Within that stretch it comes nearest at 0.44 eV, where ε is −33 + 79i along a, 42 + 96i along b and −11 + 69i along c."]}, "run_times": {"this_property": ["r²SCAN single point with independent-particle optics (14 atoms, 160 k-points, 80-point k-mesh for the optics, 215 bands, k·p interpolation between the k-points): 3.9 min on 4 vCPUs (AMD EPYC)."]}}